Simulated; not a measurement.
{"formula": "MgZnS2", "space_group": "P-4m2", "property": "point defect", "of": {"defect": "interstitial H"}, "method": {"name": "r²SCAN supercell at one k-point, searched from several starting structures in PBEsol, corrected for its size, and set against HSE06's band edges", "program": "VASP 6.6.1, with our DFT code for the band edges and the permittivity, and pydefect 0.10.1 for the correction", "known_error": "Hydrogen's levels were 0.07 eV from measured ones on average in eight semiconductors, though in wide gaps it came out deep where a shallow state is also seen; formation energies were 0.5 eV off for Schottky and Frenkel pairs, nearly all in halides, and a like calculation of neutral oxygen vacancies was 0.8 eV off."}, "notes": ["Charges from +1 to −1 were calculated, in a supercell of 48 atoms whose images lie 10.3 Å apart. There, at one mean-value k-point, away from Γ, VASP relaxed ten defect structures with PBEsol, and then, with r²SCAN, the best at each charge that the defect held. A relaxation stops, often at its first step in the second functional, once it is predicted to gain under 4 meV more in the first or 8 meV in the second, and that gain is counted. One that runs out of steps may have up to 50 meV left. The size correction (after Kumagai and Oba) uses a static permittivity of 7.2 to 7.5 by axis.", "Only its likeliest places were calculated, so a lower one may have been missed. Only the nearest neighbours are listed, so longer bonds may be left out. HSE06 often makes so wide a gap too narrow, by a few tenths of an eV or, in the widest, by over 2 eV, so levels may lie further from one edge or both than is given, and one just inside the true gap may be missed. The edges' error also passes into the formation energies of charged states, and of those with a shallow or localised carrier.", "The remaining notes are on the crystal's structure and ground state.", "The gap in r²SCAN is typically 20 to 30% too narrow, by our tests."], "values": {"host_band_gap_eV": 3.81, "stable_charges": [1, -1], "transition_levels": [{"charges": "+1/-1", "above_valence_band_eV": 2.34, "below_conduction_band_eV": 1.47}], "formation_energy_with_fermi_level_at_valence_band_top_eV": {"+1": -0.11, "-1": 4.57}, "formation_energy_with_fermi_level_in_mid_gap_eV": 1.79, "growth_for_these_energies": {"favours_the_defect": "most", "chemical_potentials_from_elements_at_0_K_eV": {"H": -0.71}, "in_equilibrium_with": ["H₂ gas at 1000 K and 1 bar"]}}, "structure": {"cell": {"a": 3.901, "c": 5.545}, "sites": [["Mg", "1a", 0, 0, 0], ["Zn", "1c", 0.5, 0.5, 0.5], ["S", "2g", 0, 0.5, 0.2626]], "relaxed_in": "r²SCAN", "starting_structure": "a calculated one from the Materials Project"}, "ground_state": {"method": "r²SCAN", "program": "our DFT code", "energy_above_hull_meV_per_atom": 31, "magnetic_order": "none"}, "notes_on_the_results": {"notes": ["Aligned by the mean electrostatic potential, HSE06's valence-band top lies 0.46 eV below r²SCAN's, and its conduction-band bottom 0.13 eV above r²SCAN's, whose gap is 3.22 eV with the supercell's settings. Unless it is said below, a deep level stays put while those edges move, so its depth changes by that edge's shift.", "The level (+1/−1) takes more than one electron at once (negative U), and there the charge 0 lies 0.19 eV higher with its electron self-trapped (and its self-interaction taken out).", "At a charge of +1, it has 1 S at 1.35 Å, and one Zn atom has moved 0.8 Å away from it. At a charge of −1, it has 1 Zn at 1.73 Å and 2 Mg at 2.01 Å.", "The following capture's numbers are only for information, and aren't settled, since one of its two states is never stable. At a charge of 0 the defect can capture a hole from the valence-band top, which frees 2.53 eV. The atoms then move, by 3.7 amu^½ Å in mass-weighted distance, and give 1.33 eV to phonons, so the emission peaks at 1.20 eV. Of that relaxation, 0.17 eV is the correction for the cell's size, mostly for the ions' polarisation beyond it. The motion and its forces are only those within the cell. By the forces that set off that motion, the phonons' mean energy is 141 meV, and so the Huang–Rhys factor is 9.5. That makes the band 1.02 eV wide at half its height in the cold, and 1.02 eV at 300 K. The two states' parabolas cross 0.27 eV up, which is the classical barrier to capture without light. Any error in HSE06's gap passes into these energies. This capture is at the level (+1/0), 2.53 eV above the valence-band top and 1.28 eV below the conduction-band bottom. That isn't among the levels above, since the state at a charge of 0 misses being stable by 0.19 eV where it comes nearest. In that state the electron traps itself. 35% of its orbital is on one S, with 24% on one Zn and 14% on one H nearby. The S's bond to H, of 1.35 Å, lengthens by 0.33 Å, its bond to Zn, of 2.42 Å, shortens by 0.10 Å, and its 2 bonds to Mg, of 2.49 Å, shorten by 0.09 Å. The S moves 0.22 Å relative to those neighbours. Of the atoms that hold it, one H and one Zn close from 2.22 to 1.68 Å.", "With the Fermi level at the valence-band top, the formation energy is 2.42 eV at a charge of 0. By these runs that charge is never stable.", "H₂ is taken as no richer than at 1000 K and 1 bar, and all else is at 0 K. Steam and hydrogen's other gaseous compounds are counted only as solids at 0 K, so in a crystal that hydrogen reduces easily the true formation energy is higher. With the Fermi level less than 0.11 eV above the valence-band top its energy is below zero, so it would form until it had pushed the Fermi level back."]}, "run_times": {"this_property": ["Our DFT code, r²SCAN single point (4 atoms, 96 k-points): 4 s on 4 vCPUs (AMD EPYC).", "Our DFT code, HSE06 single point (4 atoms, 64 k-points): 4 s on 16 vCPUs (AMD EPYC).", "Our DFT code, r²SCAN single point with band energies (4 atoms, 216 k-points, bands at 4 k-points): 5 s on 4 vCPUs (Intel Xeon 6975P-C).", "Our DFT code, r²SCAN DFPT Γ-point phonons, permittivity and Born charges with their ground state (4 atoms, 96 k-points, further k-points of its own for the field's response): 24 s on 4 vCPUs (Intel Xeon 6975P-C).", "pydefect, finite-size charge corrections, 14 runs: 2 s each on 4 vCPUs, summing to 28 s.", "Its runs, timed or not, include those on the perfect crystal, and any on an element, but not those behind its hull of competing phases."]}}